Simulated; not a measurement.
{"formula": "CaTl", "space_group": "Pm-3m", "property": "plasma frequency and Fermi velocity", "method": {"name": "r²SCAN", "program": "The DFT code and BoltzTraP2 26.3.1", "known_error": "In our tests on 28 metals, its plasma frequencies missed the measured ones by 13% in the median and were mostly too high, most of all in the magnets Fe and FeSn, at 1.7 and 2.6 times the measured."}, "notes": ["BoltzTraP2 interpolated the bands from 330 irreducible k-points. The sums over the Fermi surface are at 300 K, without spin–orbit coupling. The plasma frequency is Drude's, unscreened. All electrons are taken to have one mean free path λ, which isn't calculated. Correlations that make electrons heavier are left out."], "structure": {"cell": {"a": 3.857}, "sites": [["Ca", "1a", 0, 0, 0], ["Tl", "1b", 0.5, 0.5, 0.5]], "relaxed_in": "r²SCAN", "starting_structure": "a measured one from the Crystallography Open Database"}, "values": {"plasma_frequency_eV": 6.8, "rms_fermi_velocity_1e5_m_per_s": 10.7, "resistivity_times_mean_free_path_1e-16_ohm_m2": 11.6}, "ground_state": {"method": "r²SCAN", "program": "dft", "energy_above_hull_meV_per_atom": 0, "magnetic_order": "none"}, "notes_on_the_results": {"notes": ["On their own k-mesh, these sums have 0.44 states per eV and atom at the Fermi level."]}, "run_times": {"this_property": ["r²SCAN single point with band energies, 5 runs (2 atoms, 686 k-points): from 5 s (bands at 60 k-points) to 8 s (bands at 320 k-points) on 4 vCPUs (AMD EPYC), summing to 35 s.", "BoltzTraP2, band interpolation and Boltzmann transport, 3 runs (2 atoms, 3 bands): from 8 s (60 irreducible k-points) to 11 s (330 irreducible k-points) on 4 vCPUs (Intel Xeon), summing to 29 s.", "Together these used 4.3 vCPU-minutes."]}}